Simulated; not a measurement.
{"formula": "Ca6InO8", "space_group": "Fm-3m", "property": "plasma frequency and Fermi velocity", "method": {"name": "r²SCAN", "program": "The DFT code and BoltzTraP2 26.3.1", "known_error": "In our tests on 28 metals, its plasma frequencies missed the measured ones by 13% in the median and were mostly too high, most of all in the magnets Fe and FeSn, at 1.7 and 2.6 times the measured."}, "notes": ["BoltzTraP2 interpolated the bands from 104 irreducible k-points. The sums over the Fermi surface are at 300 K, without spin–orbit coupling. The plasma frequency is Drude's, unscreened. All electrons are taken to have one mean free path λ, which isn't calculated. Correlations that make electrons heavier are left out.", "These are the figures of the magnetic order that is given, and can change much with that order.", "The remaining notes are on the crystal's structure and ground state.", "Without a U, r²SCAN can turn an insulating oxide or halide with moments into a metal.", "r²SCAN can give a metal moments that are too large, or that the real one lacks, and can choose the wrong order."], "caution": "The crystal's structure or ground state is in some doubt; see the notes after the results.", "structure": {"cell": {"a": 9.539}, "sites": [["Ca", "24d", 0, 0.25, 0.25], ["In", "4a", 0, 0, 0], ["O", "8c", 0.25, 0.25, 0.25], ["O", "24e", 0.2278, 0, 0]], "relaxed_in": "r²SCAN", "starting_structure": "a calculated one from the Alexandria database"}, "values": {"plasma_frequency_eV": 0.82, "rms_fermi_velocity_1e5_m_per_s": 1.1, "resistivity_times_mean_free_path_1e-16_ohm_m2": 85.1, "spin_polarisation_of_current_percent": -100}, "ground_state": {"method": "r²SCAN", "program": "dft", "energy_above_hull_meV_per_atom": 80, "magnetic_order": "ferromagnetic", "kind_of_order_is_decided_in_this_method": false}, "notes_on_the_results": {"notes": ["The mean plasma frequency is 0.00 eV for the majority spin and 0.82 eV for the minority spin, which add in squares. In these sums the two spins have 0.00 and 0.31 states per eV and atom. With one relaxation time, the current's spin polarisation is 100%, in favour of the minority spin.", "The remaining notes are on the crystal's structure and ground state.", "The magnetic order is undecided, since the lowest states are too close to rank with confidence.", "The ground state's Fermi level lies about 0.2 eV below a gap of about 3.8 eV, with 1 hole between them for every 15 atoms."]}, "run_times": {"this_property": ["r²SCAN single point with band energies, 5 runs (15 atoms, 8×8×8 k-mesh, spin-polarised): from 11 s (bands at 20 k-points) to 53 s (bands at 320 k-points) on 16 vCPUs (AMD EPYC), summing to 2.3 min.", "BoltzTraP2, band interpolation and Boltzmann transport, 3 runs (15 atoms, 8 bands): from 3 s (20 irreducible k-points) to 4 s (104 irreducible k-points) on 4 vCPUs (AMD EPYC), summing to 10 s.", "Together these used 37 vCPU-minutes."]}}